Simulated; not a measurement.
{"formula": "PrGeBO5", "space_group": "P3_1", "property": "orbital make-up of the electronic states", "method": {"name": "r²SCAN, with Löwdin's projections of the states", "program": "our DFT code", "known_error": "In our tests on 61 crystals, our DFT code and VASP agreed within 0.05 eV on a centre and 1 point on a share nine times in ten, but another choice of orbitals often changes a share by 10 to 60% of itself, and typically moves a centre by 0.1 eV, or by 0.3 for an early metal's d and 0.7 for a metal's p."}, "notes": ["Our DFT code projects the states on free atoms' orbitals, made orthogonal by Löwdin's method, and our own script averages over energy, so counts and shares are approximate.", "A shell's centre is the mean energy of the middle 80% of its filled states, over all its element's atoms, and its marks are the means around their 10% and 90% points. Its count includes its share of the bonds, so a formally empty shell has one too.", "What a shell has below the lowest energy that is counted, as in the 2s bands of N, O and F, is left out, so its count can be short.", "Energies are from the valence-band top, and states are counted down to −12 eV, or −17 for Ge 4s. A shell may have gaps between its marks, so its centre is a mean and needn't be a level. Weight in a distant band can pull a mark far out, and the centre too.", "The shares of the highest filled and the lowest empty state are means over any states that are degenerate with them. Those within 0.3 eV can differ, since a flatter band nearby can outweigh that state.", "The d shell of Pr is wide enough to take in part of the neighbours' states, so its weight in the filled states can be too high.", "The remaining notes are on the crystal's structure and ground state.", "Pr is calculated as trivalent, with its 4f electrons held in the core, so their moment and levels are left out. Its PAW file is pslibrary's, regenerated with an added f projector that was set by agreement with VASP.", "Pr's filled 4f level can really lie above the anions' bands, and narrow the gap greatly.", "The gap in r²SCAN is usually too narrow, unless a real 4f level lies inside it."], "caution": "Some of these results are doubtful; see the notes after them.", "values": {"filled_shells": {"Pr 5d": {"electrons_per_atom": 1.1, "centre_eV": -2.68, "lower_mark_eV": -5.3, "upper_mark_eV": -1.1}, "Ge 4s": {"electrons_per_atom": 0.6, "centre_eV": -7.16, "lower_mark_eV": -10.7, "upper_mark_eV": -4.4}, "Ge 4p": {"electrons_per_atom": 1.0, "centre_eV": -4.01, "lower_mark_eV": -6.5, "upper_mark_eV": -1.9}, "B 2p": {"electrons_per_atom": 1.0, "centre_eV": -5.56, "lower_mark_eV": -7.5, "upper_mark_eV": -2.8}, "O 2p": {"electrons_per_atom": 4.9, "centre_eV": -2.6, "lower_mark_eV": -6.5, "upper_mark_eV": -0.7}}, "shares_within_0.3_eV_of_the_valence_band_top_percent": {"O 2p": 97, "B 2p": 1, "Pr 5d": 1, "the rest": 2}, "shares_within_0.3_eV_of_the_conduction_band_bottom_percent": {"Ge 4s": 20, "O 2p": 14, "Pr 5d": 5, "Ge 4p": 2, "B 2p": 1, "the rest": 58}, "shares_of_the_highest_filled_state_percent": {"O 2p": 97, "Pr 5d": 1, "B 2p": 1, "the rest": 1}, "shares_of_the_lowest_empty_state_percent": {"Ge 4s": 19, "O 2p": 12, "Pr 5d": 4, "Ge 4p": 1, "B 2p": 1, "the rest": 63}}, "structure": {"cell": {"a": 12.109, "c": 6.788}, "sites": [["Pr", "3a", 0.0564, 0.5278, 0], ["Pr", "3a", 0.138, 0.8616, 0.3368], ["Pr", "3a", 0.39, 0.1962, 0.9975], ["Ge", "3a", 0.0545, 0.5256, 0.4991], ["Ge", "3a", 0.1388, 0.2791, 0.1716], ["Ge", "3a", 0.3874, 0.1928, 0.4976], ["B", "3a", 0.0723, 0.044, 0.9727], ["B", "3a", 0.2891, 0.5939, 0.7019], ["B", "3a", 0.622, 0.3613, 0.2953], ["O", "3a", 0.0066, 0.9696, 0.4366], ["O", "3a", 0.0109, 0.8298, 0.6801], ["O", "3a", 0.0172, 0.1702, 0.3331], ["O", "3a", 0.0939, 0.3502, 0.9937], ["O", "3a", 0.1151, 0.7495, 0.0149], ["O", "3a", 0.1521, 0.4959, 0.6614], ["O", "3a", 0.1631, 0.6487, 0.3392], ["O", "3a", 0.2959, 0.6336, 0.9062], ["O", "3a", 0.3073, 0.2266, 0.6743], ["O", "3a", 0.3094, 0.0789, 0.3192], ["O", "3a", 0.4324, 0.4127, 0.0086], ["O", "3a", 0.4436, 0.0298, 0.9877], ["O", "3a", 0.4849, 0.3208, 0.3364], ["O", "3a", 0.4967, 0.1787, 0.6564], ["O", "3a", 0.6295, 0.3277, 0.0918]], "relaxed_in": "r²SCAN", "starting_structure": "a calculated one from the Materials Project"}, "ground_state": {"method": "r²SCAN", "program": "our DFT code", "energy_above_hull_meV_per_atom": 0, "magnetic_order_without_4f_moments": "none"}, "notes_on_the_results": {"notes": ["The rest of the states lies in shells that aren't named, such as most elements' outer s, or in no orbital, as between the atoms. At the conduction-band bottom it is so large that the named shells are a poor description. Most metals' empty p shells aren't projected on, so their neighbours' counts and shares take in part of that weight."]}, "run_times": {"this_property": ["Our DFT code, r²SCAN single point with density of states (72 atoms, 36 k-points, 288-point k-mesh for the density of states): 6.8 min on 16 vCPUs (AMD EPYC)."]}}